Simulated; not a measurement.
{"formula": "TlInS", "space_group": "P2_1/m", "property": "orbital make-up of the electronic states", "method": {"name": "r²SCAN+rVV10, with Löwdin's projections of the states", "program": "our DFT code", "known_error": "In our tests on 61 crystals, our DFT code and VASP agreed within 0.05 eV on a centre and 1 point on a share nine times in ten, but another choice of orbitals often changes a share by 10 to 60% of itself, and typically moves a centre by 0.1 eV, or by 0.3 for an early metal's d and 0.7 for a metal's p."}, "notes": ["Our DFT code projects the states on free atoms' orbitals, made orthogonal by Löwdin's method, and our own script averages over energy, so counts and shares are approximate.", "A shell's centre is the mean energy of the middle 80% of its filled states, over all its element's atoms, and its marks are the means around their 10% and 90% points. Its count includes its share of the bonds, so a formally empty shell has one too.", "Energies are from the Fermi level, and states are counted down to −17 eV. A shell may have gaps between its marks, so its centre is a mean and needn't be a level. Weight in a distant band can pull a mark far out, and the centre too.", "Densities of states are of both spins, and are converged to about 5%, except beside narrow peaks and in dips. Those at the Fermi level are averaged over about 0.1 eV, so beside a steep edge they take in its tail.", "The rest of the states lies in shells that aren't named, such as most elements' outer s, or in no orbital, as between the atoms.", "These states are calculated without spin–orbit coupling, which would split In 5p and Tl 6p."], "caution": "The crystal's structure or ground state is in some doubt; see the notes after the results.", "values": {"filled_shells": {"Tl 6s": {"electrons_per_atom": 1.7, "centre_eV": -5.92, "lower_mark_eV": -7.7, "upper_mark_eV": -2.3}, "Tl 6p": {"electrons_per_atom": 1.2, "centre_eV": null, "lower_mark_eV": null, "upper_mark_eV": -0.8}, "In 5s": {"electrons_per_atom": 1.3, "centre_eV": -4.95, "lower_mark_eV": -8.8, "upper_mark_eV": -1.0}, "In 5p": {"electrons_per_atom": 1.5, "centre_eV": null, "lower_mark_eV": null, "upper_mark_eV": -1.5}, "S 3p": {"electrons_per_atom": 4.6, "centre_eV": -3.72, "lower_mark_eV": -6.6, "upper_mark_eV": -1.8}}, "states_at_the_fermi_level_per_eV_per_atom": 0.012, "mean_states_per_eV_per_atom_in_ranges_from_the_fermi_level": {"−1.5 to 0 eV": 0.19, "−0.3 to 0 eV": 0.038, "0 to 0.3 eV": 0.068, "0 to 1.5 eV": 0.38}, "shares_at_the_fermi_level_percent": {"Tl 6p": 36, "In 5p": 28, "In 5s": 12, "S 3p": 8, "Tl 6s": 6, "the rest": 10}, "states_at_the_fermi_level_per_eV_per_atom_of_its_element": {"Tl 6s": 0.002, "Tl 6p": 0.013, "In 5s": 0.005, "In 5p": 0.01, "S 3p": 0.003}}, "structure": {"cell": {"a": 5.269, "b": 4.032, "c": 7.836, "beta": 92.46}, "sites": [["Tl", "2e", 0.2164, 0.25, 0.3848], ["In", "2e", 0.7995, 0.25, 0.0725], ["S", "2e", 0.497, 0.25, 0.7972]], "relaxed_in": "r²SCAN+rVV10", "starting_structure": "a calculated one from the Alexandria database"}, "ground_state": {"method": "r²SCAN+rVV10", "program": "our DFT code", "energy_above_hull_meV_per_atom": 56, "magnetic_order": "none"}, "notes_on_the_results": {"notes": ["Part of Tl 6p lies far down, among the s bands, which pull its lower mark down to −11.3 eV, and can pull its centre too, which comes out at −4.20 eV, so neither is given as a value.", "Part of In 5p lies far down, among the s bands, which pull its lower mark down to −13.4 eV, and can pull its centre too, which comes out at −5.04 eV, so neither is given as a value.", "Within 1.5 eV of the Fermi level the density of states, per eV and atom and averaged over about 0.1 eV, is highest (0.54) at +1.20 eV. Within 1.5 eV of the Fermi level it is lowest (0.005) at −0.05 eV.", "The remaining notes are on the crystal's structure and ground state.", "The ground state's bands, in r²SCAN+rVV10, touch or overlap only slightly, and that functional can close a real gap."]}, "run_times": {"this_property": ["Our DFT code, r²SCAN+rVV10 single point with density of states (6 atoms, 168 k-points, 1,872-point k-mesh for the density of states): 9 s on 16 vCPUs (AMD EPYC)."]}}